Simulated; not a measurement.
{"series": "Ti(CH3CH(CH3)O)2* → Ti(CH3CH(CH2)O)(CH3CH(CH3)O)* + H*, on the clean faces of conductors", "what_changes": "the face", "about": "These values are gathered from the members' own records, and the series may have further members that aren't given here. A pair of members is compared in the methods that have both. The methods disagree on it if two put it in opposite orders, each by more than any stated margin, and it's otherwise too close to tell if one is within that margin. Signs are counted likewise. A percentage is null where the mean size is within the margin. Agreement between methods doesn't show that they're right.", "quantities": [{"quantity": "the reaction's energy, in eV", "methods_and_checks": ["Plane-wave PAW DFT. rev-vdW-DF2 made the structures and vibrations, from starts that learned potentials proposed, and r²SCAN+rVV10, optB88-vdW and RPBE are single points on those structures. optB88-vdW is close kin to rev-vdW-DF2, so their agreement shows little, and RPBE has no dispersion, so it binds large fragments too weakly. A star marks what is adsorbed. Each fragment is alone in its cell on a clean face, where a film that grows is crowded and rough. Energies are electronic, with no zero-point energy unless they say so. Against 9 binding energies of H, O and small molecules on Ru, Rh and Ir, derived from measurements, the mean absolute error was 0.33 eV (29% of the mean size) in rev-vdW-DF2, 0.49 (43%) in r²SCAN+rVV10, 0.33 (29%) in optB88-vdW and 0.29 (25%) in RPBE. In rev-vdW-DF2, all of them were too strong. RPBE's error is mostly that of NH₃ and two alkanes, which it binds too weakly or not at all. In rev-vdW-DF2, 7 differences between them of over 0.2 eV (0.61 on average) were 25% off, and 100% had the right sign. So rev-vdW-DF2 missed our pass mark (0.2 eV and 25%, with differences under 50% off and 85% right in sign). Trends between faces are barely tested. No measured case had a halogen, a precursor or a large ligand, or was on Mo or a compound. In all 26 whole reactions that were checked against tabulated enthalpies (of metal halides, carbonyls and RuO₄), all four methods put the way from the gaseous precursor to the film too far uphill, by a mean 1.6 to 1.9 eV a molecule (47% to 57% of the mean size). Their spread doesn't show this error, and how it's shared among the steps is unknown."], "members": [{"member": "C54-TiSi₂(131)", "rev-vdW-DF2": 0.29, "r²SCAN+rVV10": 0.32, "optB88-vdW": 0.33, "RPBE": 0.54}, {"member": "Ti₅Si₃(0001)", "note": "Ti(CH3CH(CH3)O)2* has no spin in r²SCAN+rVV10, which would make the slab a stronger magnet. Its energy includes rev-vdW-DF2's change with spin less the clean slab's, of -0.02 eV. Ti(CH3CH(CH3)O)2* had the program's warning on its electronic state: unconfirmed state. Ti(CH3CH(CH2)O)(CH3CH(CH3)O)* has no spin in r²SCAN+rVV10, which would make the slab a stronger magnet. Its energy includes rev-vdW-DF2's change with spin less the clean slab's, of -0.04 eV. Ti(CH3CH(CH2)O)(CH3CH(CH3)O)* had the program's warning on its electronic state: unconfirmed state. H* has no spin in r²SCAN+rVV10, which would make the slab a stronger magnet. Its energy includes rev-vdW-DF2's change with spin less the clean slab's, of -0.03 eV. H* had the program's warning on its electronic state: changed order, unconfirmed state.", "rev-vdW-DF2": -1.59, "r²SCAN+rVV10": -1.72, "optB88-vdW": -1.5, "RPBE": -1.03}], "agreement": {"margin": 0.05, "all methods but RPBE": {"on_each_member's_sign": {"agree": 2, "disagree": 0}, "on_each_pair's_order": {"agree": 1, "disagree": 0}}, "all methods": {"on_each_member's_sign": {"agree": 2, "disagree": 0}, "on_each_pair's_order": {"agree": 1, "disagree": 0}}, "r²SCAN+rVV10 against rev-vdW-DF2": {"on_each_member's_sign": {"agree": 2, "disagree": 0}, "on_each_pair's_order": {"agree": 1, "disagree": 0}, "mean_difference": -0.05, "mean_absolute_difference_as_percent_of_the_mean_size": 8.5, "mean_absolute_difference_in_changes_between_members_as_percent_of_their_mean_size": 8.5}, "optB88-vdW against rev-vdW-DF2": {"on_each_member's_sign": {"agree": 2, "disagree": 0}, "on_each_pair's_order": {"agree": 1, "disagree": 0}, "mean_difference": 0.065, "mean_absolute_difference_as_percent_of_the_mean_size": 6.9, "mean_absolute_difference_in_changes_between_members_as_percent_of_their_mean_size": 2.7}, "RPBE against rev-vdW-DF2": {"on_each_member's_sign": {"agree": 2, "disagree": 0}, "on_each_pair's_order": {"agree": 1, "disagree": 0}, "mean_difference": 0.405, "mean_absolute_difference_as_percent_of_the_mean_size": 43.1, "mean_absolute_difference_in_changes_between_members_as_percent_of_their_mean_size": 16.5}}}, {"quantity": "the barrier, as the rise from the reactants to the highest of them, the top and the products, in eV", "methods_and_checks": ["Plane-wave PAW DFT. rev-vdW-DF2 made the structures and vibrations, from starts that learned potentials proposed, and r²SCAN+rVV10, optB88-vdW and RPBE are single points on those structures. optB88-vdW is close kin to rev-vdW-DF2, so their agreement shows little, and RPBE has no dispersion, so it binds large fragments too weakly. A star marks what is adsorbed. Each fragment is alone in its cell on a clean face, where a film that grows is crowded and rough. Energies are electronic, with no zero-point energy unless they say so. Against 15 barriers of small molecules on Ru, Rh, Ir and NiAl, derived from measurements (three are those of functionals that match molecular beams, one of them RPBE), the mean absolute error was 0.41 eV (46% of the mean size) in rev-vdW-DF2, 0.50 (55%) in r²SCAN+rVV10, 0.35 (39%) in optB88-vdW and 0.16 (18%) in RPBE. On average rev-vdW-DF2 put the 7 from the gas 0.56 eV (77%) too low, the 5 splittings on the surface 0.29 eV (31%) too low and the 3 recombinations 0.28 eV (22%) too high. In rev-vdW-DF2, 29 differences between them of over 0.2 eV (0.87 on average) were 58% off, and 86% had the right sign. So rev-vdW-DF2 missed our pass mark (0.2 eV and 25%, with differences under 50% off and 85% right in sign). RPBE met it. Trends between faces are barely tested. No measured case had a halogen, a precursor or a large ligand, or was on Mo or a silicide. In all 26 whole reactions that were checked against tabulated enthalpies (of metal halides, carbonyls and RuO₄), all four methods put the way from the gaseous precursor to the film too far uphill, by a mean 1.6 to 1.9 eV a molecule (47% to 57% of the mean size). Their spread doesn't show this error, and how it's shared among the steps is unknown."], "members": [{"member": "C54-TiSi₂(131)", "rev-vdW-DF2": 0.83, "r²SCAN+rVV10": 0.86, "optB88-vdW": 0.9, "RPBE": 0.93}, {"member": "Ti₅Si₃(0001)", "note": "Ti(CH3CH(CH3)O)2* has no spin in r²SCAN+rVV10, which would make the slab a stronger magnet. Its energy includes rev-vdW-DF2's change with spin less the clean slab's, of -0.02 eV. Ti(CH3CH(CH3)O)2* had the program's warning on its electronic state: unconfirmed state. Ti(CH3CH(CH2)O)(CH3CH(CH3)O)* has no spin in r²SCAN+rVV10, which would make the slab a stronger magnet. Its energy includes rev-vdW-DF2's change with spin less the clean slab's, of -0.04 eV. Ti(CH3CH(CH2)O)(CH3CH(CH3)O)* had the program's warning on its electronic state: unconfirmed state. H* has no spin in r²SCAN+rVV10, which would make the slab a stronger magnet. Its energy includes rev-vdW-DF2's change with spin less the clean slab's, of -0.03 eV. H* had the program's warning on its electronic state: changed order, unconfirmed state. The top has no spin in r²SCAN+rVV10, which would make the slab a stronger magnet. Its energy includes rev-vdW-DF2's change with spin less the clean slab's, of -0.02 eV. The top had the program's warning on its electronic state: changed order, unconfirmed state.", "rev-vdW-DF2": 0.53, "r²SCAN+rVV10": 0.52, "optB88-vdW": 0.6, "RPBE": 0.85}], "agreement": {"margin": 0.05, "all methods but RPBE": {"on_each_member's_sign": {"agree": 2, "disagree": 0}, "on_each_pair's_order": {"agree": 1, "disagree": 0}}, "all methods": {"on_each_member's_sign": {"agree": 2, "disagree": 0}, "on_each_pair's_order": {"agree": 1, "disagree": 0}}, "r²SCAN+rVV10 against rev-vdW-DF2": {"on_each_member's_sign": {"agree": 2, "disagree": 0}, "on_each_pair's_order": {"agree": 1, "disagree": 0}, "mean_difference": 0.01, "mean_absolute_difference_as_percent_of_the_mean_size": 2.9, "mean_absolute_difference_in_changes_between_members_as_percent_of_their_mean_size": 13.3}, "optB88-vdW against rev-vdW-DF2": {"on_each_member's_sign": {"agree": 2, "disagree": 0}, "on_each_pair's_order": {"agree": 1, "disagree": 0}, "mean_difference": 0.07, "mean_absolute_difference_as_percent_of_the_mean_size": 10.3, "mean_absolute_difference_in_changes_between_members_as_percent_of_their_mean_size": 0.0}, "RPBE against rev-vdW-DF2": {"on_each_member's_sign": {"agree": 2, "disagree": 0}, "on_each_pair's_order": {"agree": 1, "disagree": 0}, "mean_difference": 0.21, "mean_absolute_difference_as_percent_of_the_mean_size": 30.9, "mean_absolute_difference_in_changes_between_members_as_percent_of_their_mean_size": 73.3}}}]}